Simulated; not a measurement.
{"formula": "C16H24Cl2N2O4", "space_group": "P-1", "property": "refractive index and optical absorption", "method": {"name": "r²SCAN+rVV10 by independent particles, moved to HSE06's gap, without excitons, local fields, phonons or spin–orbit coupling", "program": "dft", "known_error": "In our tests on three crystals of molecules or rare-gas atoms the refractive index was 6 to 9% too high, partly because their relaxed cells are denser than the measured ones."}, "notes": ["Local fields, which are strong in a molecule or a molecular ion, would lower the index most along its bonds, and can halve the birefringence, though they hardly changed a carbonate's.", "The onsets rest on HSE06's gap, which is too narrow in such crystals, and leave out excitons, which lower a real edge and so take back much of that error, or reverse it. In our two tests, that gap lay 0.3 and 0.4 eV above the measured edge of absorption.", "Coordinates of k are in the reciprocal axes of the conventional cell."], "caution": "The crystal's structure or ground state is in some doubt; see the notes after the results.", "structure": {"cell": {"a": 5.095, "b": 8.584, "c": 10.194, "alpha": 113.84, "beta": 94.91, "gamma": 95.25}, "sites": [["C", "2i", 0.0266, 0.2919, 0.0702], ["C", "2i", 0.0586, 0.1664, 0.625], ["C", "2i", 0.0822, 0.1848, 0.1555], ["C", "2i", 0.1688, 0.8718, 0.4987], ["C", "2i", 0.2112, 0.0365, 0.6147], ["C", "2i", 0.2132, 0.2994, 0.3096], ["C", "2i", 0.2737, 0.4079, 0.075], ["C", "2i", 0.4658, 0.403, 0.3045], ["H", "2i", 0.0472, 0.7895, 0.0435], ["H", "2i", 0.0781, 0.3869, 0.3691], ["H", "2i", 0.1013, 0.8909, 0.8432], ["H", "2i", 0.1249, 0.6272, 0.8838], ["H", "2i", 0.2165, 0.0931, 0.1015], ["H", "2i", 0.2277, 0.4969, 0.0275], ["H", "2i", 0.2649, 0.2226, 0.3685], ["H", "2i", 0.274, 0.595, 0.2852], ["H", "2i", 0.3973, 0.6822, 0.7544], ["H", "2i", 0.4202, 0.3315, 0.0166], ["H", "2i", 0.4301, 0.5105, 0.5897], ["H", "2i", 0.4255, 0.4122, 0.77], ["O", "2i", 0.0898, 0.3147, 0.7262], ["O", "2i", 0.2991, 0.7534, 0.4885], ["N", "2i", 0.4002, 0.5118, 0.2266], ["Cl", "2i", 0.473, 0.078, 0.7519]], "relaxed_in": "r²SCAN+rVV10", "starting_structure": "a measured one from the Crystallography Open Database"}, "values": {"refractive_index_at_long_wavelengths": 1.77, "electronic_permittivity": 3.13, "refractive_index_at_589_nm": 1.84, "refractive_index_at_589_nm_by_polarisation": {"at 40° from c": 1.6, "at 49° from a": 1.79, "at 33° from b": 2.09}, "birefringence_at_long_wavelengths": 0.362, "birefringence_at_589_nm": 0.485, "abbe_number": null, "onset_of_direct_absorption_at_1_per_μm_eV": 2.64, "onset_above_band_gap_eV": 0.03, "onset_of_direct_absorption_at_10_per_μm_eV": 3.48, "direct_absorption_at_589_nm_per_μm": 0, "efficiency_of_an_ideal_solar_cell_0.5_μm_thick_by_direct_absorption_percent": 4.0}, "ground_state": {"method": "r²SCAN+rVV10", "program": "dft", "energy_above_hull_meV_per_atom": 199, "magnetic_order": "none"}, "notes_on_the_results": {"notes": ["Every transition is moved up by 0.79 eV, which makes the least direct gap 2.62 eV, as in HSE06. That is also its band gap, to within 0.02 eV.", "The transition across r²SCAN+rVV10's least direct gap, at a point near k = (0.06, 0.3, 0.31), is forbidden or nearly so: its Kane energy 2|p|²/m is under 0.01 eV. The first transition at that point whose mean Kane energy is 1 eV or more lies 1.03 eV higher.", "Some polarisation reaches 1 per μm at 2.62 eV, and each has done so by 5.22 eV. But they don't all reach it at once until 5.42 eV.", "Up to 10 eV, the mean ε₂, smoothed by 0.1 eV, has 5 peaks, of which the lowest in energy and the most prominent are 5.6 at 3.6 eV, 1.7 at 5.7 eV, 2.3 at 6.1 eV and 1.4 at 9.0 eV.", "The mean index rises by 0.0835 from 656 to 486 nm, for an Abbe number of 10.0, which doesn't count, since the crystal absorbs at or near those wavelengths.", "Sunlight (AM1.5G) offers 4.9 mA/cm² above the band gap of 2.61 eV, of which a film 500 nm thick on a mirror, with no reflection at its front, absorbs 1.9. With only the radiative loss of a perfect absorber with that gap, a film's efficiency would be 4.0%.", "The remaining notes are on the crystal's structure and ground state.", "In our tests on crystals of molecules, so narrow a gap in r²SCAN+rVV10 was typically 25 to 40% narrower than HSE06's, which may itself be too narrow."]}, "run_times": {"this_property": ["HSE06 single point with band energies (48 atoms, 30 k-points, bands at 8 k-points): 27 s on 32 vCPUs (AMD EPYC).", "r²SCAN+rVV10 single point with independent-particle optics (48 atoms, 54 k-points, 174 bands, k·p interpolation between the k-points): 36 s on 16 vCPUs (AMD EPYC).", "r²SCAN+rVV10 single point with independent-particle optics (48 atoms, 54 k-points, 1 k-point for the optics, 61 empty bands): 22 s on 16 vCPUs (AMD EPYC).", "Together these used 30 vCPU-minutes."]}}